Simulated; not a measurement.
{"formula": "ZrCrB4", "space_group": "Cmmm", "property": "magnetic moments under pressure", "method": {"name": "r²SCAN, from cells of slightly less and more volume with the shape and atoms relaxed, at 0 K", "program": "dft", "known_error": "In our tests of r²SCAN on three strongly magnetic metals, the net moment's fall with pressure was within 12% of the measured one in two of them, but three times too small in YFe₂, and in 29 crystals whose d ln m/d ln V was 1 or more, another meta-GGA found no magnetic order in half, and typically differed by a factor of two in the rest."}, "notes": ["The remaining notes are on the crystal's structure and ground state.", "r²SCAN can give a metal moments that are too large, or that the real one lacks, and can choose the wrong order."], "values": {"log_moment_slope_with_log_volume": 2.75, "hydrostatic_bulk_modulus_GPa": 245}, "structure": {"cell": {"a": 7.168, "b": 9.182, "c": 3.299}, "sites": [["Zr", "4i", 0, 0.1985, 0], ["Cr", "4g", 0.3286, 0, 0], ["B", "4h", 0.1211, 0, 0.5], ["B", "4j", 0, 0.4064, 0.5], ["B", "8q", 0.2245, 0.3413, 0.5]], "relaxed_in": "r²SCAN", "starting_structure": "a calculated one, made by putting other elements into a structure from the Materials Project or the Crystallography Open Database and relaxing it with the learned potential PET-OMat"}, "ground_state": {"method": "r²SCAN", "program": "dft", "energy_above_hull_meV_per_atom": 0, "magnetic_order": "antiferromagnetic"}, "notes_on_the_results": {"notes": ["With 2% less and more volume (steps of 0.02 in ln V), and the shape and atoms relaxed, in the same magnetic order, the pressure changes by +5.11 and −4.69 GPa, which is a bulk modulus of 245 GPa. Each 1% of volume changes a by 0.30%, b by 0.31% and c by 0.40%.", "The integral of the spin density's size, which is 0.28 μB per atom, changes by −5.41% when squeezed and by +5.61% when stretched, so d ln m/d ln V is 2.75."]}, "run_times": {"this_property": ["r²SCAN relaxation in a fixed cell, 6 runs (24 atoms, 400 k-points, spin-polarised): from 33 s (2 steps) to 60 s (3 steps) on 16 vCPUs (AMD EPYC), summing to 4.3 min."]}}